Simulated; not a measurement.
{"formula": "ZrTi", "space_group": "Pmc2_1", "property": "relaxed structure and formation energy", "method": {"name": "r²SCAN", "program": "dft", "known_error": "On alloys and other crystals with few anions or none in our tests, it missed measured formation enthalpies by 0.05 eV per atom and volumes by 1.5% on average. Its competing phases and elements may have used any of our builds. Put on one zero, their energies agreed within 0.13 meV per atom in nine of ten, but about one magnetic run in fifty ended in another state."}, "notes": ["A learned potential took the relaxation's first steps, and DFT finished it. No distortion of lower symmetry was looked for, except any that an order of spins or orbitals brings, so the crystal may be unstable against one.", "The hull is built from a list of measured and predicted phases of these elements, in the same method. Most of those were relaxed by a learned potential and then loosely by DFT, which in a few left the potential's cell as it was.", "In our tests the cohesive energies of 22 transition metals missed by 0.4 eV per atom on average, and a compound carries its elements' errors in proportion.", "The states at the Fermi level are averaged over about 0.1 eV.", "A label such as Zr1 counts that element's sites, in the structure's order.", "The formation energy is relative to ω-Zr (lower in r²SCAN than its usual form) and ω-Ti (lower in r²SCAN than its usual form)."], "structure": {"cell": {"a": 4.827, "b": 9.517, "c": 5.325}, "sites": [["Zr", "2a", 0, 0.0825, 0], ["Zr", "2a", 0, 0.4057, 0.0365], ["Zr", "2b", 0.5, 0.3978, 0.6583], ["Ti", "2a", 0, 0.238, 0.5026], ["Ti", "2b", 0.5, 0.083, 0.6571], ["Ti", "2b", 0.5, 0.2353, 0.1855]], "relaxed_in": "r²SCAN", "before_relaxation": {"source": "a calculated one from the Open Quantum Materials Database", "space_group": "Pmc2_1", "cell": {"a": 4.826, "b": 9.505, "c": 5.291}, "sites": [["Zr", "2a", 0, 0.0827, 0], ["Zr", "2a", 0, 0.4058, 0.0382], ["Zr", "2b", 0.5, 0.3968, 0.6544], ["Ti", "2a", 0, 0.2367, 0.5032], ["Ti", "2b", 0.5, 0.0816, 0.6542], ["Ti", "2b", 0.5, 0.2342, 0.1818]]}}, "values": {"formation_energy_eV_per_atom": 0.051, "energy_above_hull_meV_per_atom": 51, "cohesive_energy_eV_per_atom": 5.14, "band_gap_eV": 0.0, "states_at_fermi_level_per_eV_per_atom": 0.74, "unenhanced_sommerfeld_coefficient_mJ_per_K2_per_mol_of_atoms": 1.74, "density_g_per_cm3": 5.67, "volume_Å3_per_atom": 20.38, "magnetic_order": "none", "dimensions_of_bonding": 3, "is_polar": true, "nearest_neighbours_Å": {"Ti–Ti": 2.9, "Zr–Ti": 2.95}, "neighbours": {"Zr1": "9 Ti at 2.99 to 3.06 Å and 3 Zr (1 at 3.08 and 2 at 3.09 Å) [anticuboctahedron]", "Zr2": "5 Ti at 2.95 to 3.40 Å and 7 Zr at 3.08 to 3.21 Å [anticuboctahedron]", "Zr3": "6 Ti at 2.95 to 3.49 Å and 6 Zr (2 at 3.12, 2 at 3.14 and 2 at 3.30 Å) [anticuboctahedron]", "Ti1": "4 Ti at 2.95 Å and 8 Zr at 2.95 to 3.40 Å [anticuboctahedron]", "Ti2": "7 Ti at 2.90 to 3.17 Å and 5 Zr (3 at 3.00 and 2 at 3.03 Å) [anticuboctahedron]", "Ti3": "5 Ti at 2.90 to 3.17 Å and 7 Zr at 2.95 to 3.49 Å [anticuboctahedron]"}, "lowest_mixture_of_other_formulas": [{"formula": "Ti", "share_of_atoms": 0.5}, {"formula": "Zr", "share_of_atoms": 0.5}], "energy_above_that_mixture_meV_per_atom": 51}, "notes_on_the_results": {"notes": ["Another structure of this formula, one from OQMD in space group Amm2, lies 6 meV per atom below the crystal. That structure has a formation energy of 0.045 eV per atom and 20.4 Å³ per atom, and is listed with 10 atoms in its primitive cell. On its own mesh of k-points, that structure's gap is zero in r²SCAN.", "No lower state came from starting with parallel or opposed spins."]}, "run_times": {"relaxation_and_ground_state": ["The learned potential PET-MAD, first guess at the structure, which DFT may not use (12 atoms): 12 s on 4 vCPUs (AMD EPYC).", "r²SCAN single point, 5 runs (12 atoms): from 19 s (180 k-points, light settings) to 96 s (48 k-points, spin-polarised) on 4 vCPUs, summing to 4.2 min.", "r²SCAN single point, 9 runs: from 10 s (12 atoms, 180 k-points, spin-polarised, light settings) to 68 s (24 atoms, 96 k-points, spin-polarised, light settings) on 16 vCPUs (AMD EPYC), summing to 4.6 min.", "r²SCAN relaxation (12 atoms, 150 k-points, 7 steps): 22 s on 16 vCPUs (AMD EPYC).", "r²SCAN single point with band energies (12 atoms, 180 k-points, bands at 180 k-points): 18 s on 16 vCPUs (AMD EPYC).", "Together these used 1.7 vCPU-hours."]}}